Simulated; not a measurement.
{"formula": "Co2As", "space_group": "Amm2", "property": "electric field gradients and quadrupole couplings", "method": {"name": "r²SCAN", "program": "dft", "known_error": "In our tests on 74 crystals, none a known magnet or with a U, 83 quadrupole couplings lay typically 10% from the measured ones, but small ones can be far off, and in four salts with nearly degenerate d orbitals Fe's Mössbauer splittings were mostly 1.6 to 3 times too large."}, "notes": ["The gradients are for atoms at rest. Vzz is the tensor's principal value of largest size. A coupling is the size of eQVzz/h, for the isotope's tabulated quadrupole moment Q (Stone, IAEA, INDC(NDS)-0833, 2021). A site's number counts its element's sites in the structure's order.", "The gradients are those of the magnetic state, whose order, uneven filling of the orbitals or slight distortion can give a site a gradient or an asymmetry that the structure's symmetry forbids. Where it makes a site's atoms differ, the largest is given. An NQR line leaves out the hyperfine field of that order, which would split it.", "The remaining notes are on the crystal's structure and ground state.", "r²SCAN puts the magnetic metals Cr, Fe and Co too low in energy beside many of their compounds, so one that has been made can seem unstable, most of all where that element is among its competing phases.", "r²SCAN can give a metal moments that are too large, or that the real one lacks, and can choose the wrong order."], "caution": "Some of these results are doubtful; see the notes after them.", "structure": {"cell": {"a": 3.572, "b": 10.393, "c": 5.873}, "sites": [["Co", "2a", 0, 0, 0], ["Co", "2b", 0.5, 0, 0.3224], ["Co", "4d", 0, 0.1912, 0.3651], ["Co", "4e", 0.5, 0.1257, 0.7054], ["As", "2a", 0, 0, 0.5848], ["As", "4e", 0.5, 0.17, 0.0767]], "relaxed_in": "r²SCAN", "starting_structure": "a calculated one from the Materials Project"}, "values": {"sites": {"Co1": {"Vzz_1e21_V_per_m2": 3.17, "asymmetry": 0.53, "isotope": "59Co", "quadrupole_coupling_size_MHz": 32.2, "highest_NQR_line_MHz": 6.71}, "Co2": {"Vzz_1e21_V_per_m2": -0.68, "asymmetry": 0.58, "isotope": "59Co", "quadrupole_coupling_size_MHz": 6.94, "highest_NQR_line_MHz": 1.43}, "Co3": {"Vzz_1e21_V_per_m2": 4.35, "asymmetry": 0.68, "isotope": "59Co", "quadrupole_coupling_size_MHz": 44.2, "highest_NQR_line_MHz": 9.01}, "Co4": {"Vzz_1e21_V_per_m2": -0.96, "asymmetry": 0.18, "isotope": "59Co", "quadrupole_coupling_size_MHz": 9.73, "highest_NQR_line_MHz": 2.08}, "As1": {"Vzz_1e21_V_per_m2": -5.69, "asymmetry": 0.72, "Vzz_axis": "along a", "isotope": "75As", "quadrupole_coupling_size_MHz": 42.8, "highest_NQR_line_MHz": 23.2}, "As2": {"Vzz_1e21_V_per_m2": 7.64, "asymmetry": 0.54, "Vzz_axis": "along a", "isotope": "75As", "quadrupole_coupling_size_MHz": 57.4, "highest_NQR_line_MHz": 30.1}}}, "ground_state": {"method": "r²SCAN", "program": "dft", "energy_above_hull_meV_per_atom": 136, "magnetic_order": "antiferromagnetic"}, "notes_on_the_results": {"notes": ["By Löwdin's projections, As1's p orbital along the axis of Vzz holds 1.33 electrons, and the two across it 1.29 each on average; As2's p orbital along the axis of Vzz holds 1.29 electrons, and the two across it 1.29 each on average. These counts move charge from anions to cations, so they compare only between sites with like neighbours, and to about 0.03 electron. In our tests an imbalance of under 0.2 electron followed the gradient poorly.", "At Co1, Co2, Co3 and Co4, a coarser mesh of k-points may change the gradient by up to a quarter, or by 0.04 × 10²¹ V/m² where it is small.", "The remaining notes are on the crystal's structure and ground state.", "The crystal's relaxation began in space group P-62m with 9 atoms in the primitive cell, and didn't keep that symmetry.", "Another structure of this formula, one built by analogy with a form of Co₂P, in space group Pnma, lies 8 meV per atom below the crystal.", "A non-collinear magnetic order, of which none was calculated, is likely to be lower."]}, "run_times": {"this_property": ["r²SCAN single point with electric field gradients, 2 runs (18 atoms, spin-polarised): 3.4 min (392 k-points) and 6.6 min (832 k-points) on 16 vCPUs (AMD EPYC).", "r²SCAN single point (18 atoms, 700 k-points, spin-polarised): 6.5 min on 16 vCPUs (AMD EPYC).", "Together these used 4.4 vCPU-hours."]}}